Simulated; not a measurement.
{"property": "binding of a point defect to a dislocation", "host": "GaP", "host_structure": "zinc-blende", "dislocation": "perfect 60° dislocation", "burgers_vector": "1/2⟨110⟩, 3.86 Å long", "line": "⟨110⟩", "glide_plane": "{111}", "core": "Ga core", "form": "glide set, with a 5/7 ring and a single period (rings as seen along the line)", "defect": "Ga in place of P", "series": ["Substitutes for P, and its vacancy, at the perfect 60° dislocation (Ga core) in GaP, by defect", "Ga in place of P at the dislocations of GaP, by dislocation"], "definition": "The defect's energy in the perfect crystal less that at its best place found at the core, each over the same cell without it, so that a positive value means attraction. The defect is defined by the atoms added and removed, and may take any shape. The main value has the Fermi level at the middle of each method's own gap, and on each side the charge that HSE06 makes stable there, among those found. The cores' own bands keep their filling.", "cell": "A periodic cell of 576 atoms, 15.4 Å long along the line, has two straight dislocations of opposite sign. Each lies 19 Å from the nearest other, and the cell was strained to cancel its mean stress, except along the line. They were begun undissociated, and the cell is too small for widely split partials. The two cores are chemically unlike, and can carry opposite charges, which shifts each one's electrostatic potential. One dislocation takes the defect.", "method": "Plane-wave PAW DFT in our DFT code, at 0 K, with no vibrations or spin–orbit coupling. Every run has a cutoff of 330 eV (the middle of its fade, and below the program's default for many elements) and Gaussian smearing of 0.01 eV. r²SCAN relaxed the structures, at its own lattice. The values in HSE06 and a dielectric-dependent r²SCAN hybrid (10.7% exact exchange, which is 1/ε∞ in r²SCAN) are single points on those. Each supercell's energy follows our DFT code's search for lower electronic states, magnetic ones included. The reference is a perfect supercell of 576 atoms with the same length along the line. Forces are under 0.02 eV/Å, at the k-point (¼, ¼, ¼). Charged cells have Kumagai and Oba's correction, with r²SCAN's static permittivity (a mean of 11.4), and the two cells are aligned by the potential at the atoms farthest from the cores. A charge counts only where our own test finds its carriers bound to the defect, and not spread through the cell or along a core. A carrier that only a hybrid's own relaxation would trap is missed.", "search": "At the core the learned potential PET-MAD made 57 relaxations, from unlike sites and from random leaps. At each charge of the main search another learned potential relaxed 37 starts. DFT relaxed 24 structures: the lowest of those and some sites picked for their strain or bonding, and at other charges its own lowest and some with a bond opened. The perfect crystal was searched likewise, with 15 in DFT.", "known_errors": "This kind of calculation missed its small check against measurements. In Si, r²SCAN binds neutral O 44% and neutral B 90% more strongly than measured, and neutral Au 53% more weakly, though measurements average over sites. A weaker check of sites, mostly against images of nitride alloys, passed with 9 of 10: in eight cases in GaN, AlN and diamond (four from one experiment) r²SCAN puts the solute on the observed side of the core, as its size alone would, and in GaN it picks the dislocation that gathers more Al, but not the one that gathers more Mg. Binding energies in other hosts, and the charge levels, are unchecked. In 15 repeats, a cell with 1.8 times the atoms changed r²SCAN's binding by 0.025 eV (3%) on average, and by up to 0.08 eV (20%) for a charged dopant in GaAs. In 5, a longer line changed it by 0.016 eV (1%) on average. In 29 random cases, two searches from different seeds, one twice as wide and neither with exchanges of atoms, gave main values within 0.05 eV in 25. For a vacancy and an interstitial in SiC they differed by 0.6 and 0.7 eV (19 and 66%). In 6 cases the energy at some charge differed by over 0.1 eV, so the other charges and the levels are less sure. On 67 bindings in 14 semiconductors, r²SCAN in VASP differed by 0.024 eV (2%) on average, and at most by 0.18 eV (43%), for Cu in InP. That leaves out five in which VASP ended in another spin state, and those in which it gave no value. In 58 tests of r²SCAN, PBEsol and RPBE on small cells, these settings gave forces within 0.5% of those at 600 eV with the default cores.", "doubts": ["A charged defect's binding here includes the electrostatic potential of a charged line, which depends on the distance to the other core, and in a real crystal on its screening."], "charge": {"at_the_core": -2, "in_the_perfect_crystal": -1}, "binding_energy_eV": {"r²SCAN": 1.56, "HSE06": 1.58, "dielectric-dependent r²SCAN hybrid": 1.57}, "agreement": "All find attraction. They span 0.02 eV, or 1% of their mean size.", "by_charge": {"+2": {"r²SCAN at the core": "leaves holes in a band", "r²SCAN in the perfect crystal": "4 Ga at 2.39–2.72 Å, 0.0 μB, and metastable, as freeing carriers to a band gains 0.25 eV"}, "+1": {"r²SCAN at the core": "not calculated", "r²SCAN in the perfect crystal": "4 Ga at 2.51–2.52 Å, 3.0 μB"}, "0": {"r²SCAN at the core": "5 Ga at 2.40–2.68 Å, 0.0 μB", "r²SCAN in the perfect crystal": "4 Ga at 2.35–2.57 Å, 0.0 μB", "binding_eV": {"r²SCAN": 1.4, "HSE06": 1.54}}, "−1": {"r²SCAN at the core": "4 Ga at 2.48–2.53 Å, 1.0 μB", "r²SCAN in the perfect crystal": "4 Ga at 2.36–2.50 Å, 1.0 μB", "binding_eV": {"r²SCAN": 1.33, "HSE06": 1.41}}, "−2": {"r²SCAN at the core": "4 Ga at 2.37–2.46 Å, 0.0 μB", "r²SCAN in the perfect crystal": "4 Ga at 2.33–2.34 Å, 0.0 μB", "binding_eV": {"r²SCAN": 1.58, "HSE06": 1.69}}}, "charge_levels": {"about": "Transitions between the charges that count, in eV above the perfect crystal's valence edge, so with no shallow, hydrogen-like ones. HSE06 has only the charges that r²SCAN makes stable, or nearly so, in or near its gap, at the core or in the crystal. The core's are given only within the window in which the clean core stays neutral, as judged by the clean array's bands and by opening or forming a bond to trap two carriers, with like trials of one. Here it's narrowed by a deeper trap, which separate runs found by relaxing a guest's charged form without the guest.", "r²SCAN": {"crystal's_gap": 1.85, "in_the_perfect_crystal": {"+1/0": 0.35, "0/−1": 0.47, "−1/−2": 0.95}, "window": [0.22, 1.11], "at_the_core": {"0/−1": 0.53, "−1/−2": 0.7}, "binding_eV_with_the_Fermi_level_at_the_window's_ends": [1.27, 1.58]}, "HSE06": {"crystal's_gap": 2.23, "in_the_perfect_crystal": {"+1/0": 0.59, "0/−1": 0.73, "−1/−2": 1.22}, "window": [0.28, 1.47], "at_the_core": {"0/−1": 0.87, "−1/−2": 0.94}, "binding_eV_with_the_Fermi_level_at_the_window's_ends": [1.23, 1.69]}}, "by_place": {"about": "r²SCAN's binding at each unlike place that it relaxed, with the charge 0 there and in the perfect crystal.", "columns": ["x from the core's middle (Å)", "y", "the clean site's volume (% over the crystal's)", "nearest atoms", "binding (eV)"], "rows": [[2.7, -0.2, 1.3, "5 Ga at 2.40–2.68 Å", 1.4], [2.9, 0.1, 1.3, "4 Ga at 2.44–2.68 Å", 1.18], [0.1, -3.1, 15.8, "4 Ga at 2.48–2.80 Å", 1.12], [0.0, -2.6, 15.8, "3 Ga at 2.43–2.50 Å", 1.08], [-2.1, -0.2, 1.7, "4 Ga at 2.42–2.56 Å", 1.04], [-0.7, 2.9, -5.8, "4 Ga at 2.36–2.56 Å", 0.88], [-9.4, 9.2, 0.2, "4 Ga at 2.38–2.49 Å", 0.11, "between the dislocations"]]}, "structures_in_r²SCAN": {"about": "Of the main states. Atoms are given in Å from the guest, with z along the line, and at the core y normal to {111}. The crystal's nearest neighbours are 2.36 Å apart. A Löwdin charge depends on its basis, and suits only a comparison of the two places.", "clean_core": {"period_ang": 3.86, "in_7.71_ang_of_line": {"rings_of_3_4_5_or_7_atoms": {"5": 2, "7": 6}, "atoms_without_their_four_usual_neighbours": {"Ga bonded to 1 Ga and 2 P": 2, "Ga bonded to 1 Ga and 3 P": 2}}, "shortest_and_longest_bonds_ang": {"Ga–P": [2.28, 2.56], "Ga–Ga": [2.41, 2.41]}, "least_and_greatest_bond_angle_deg": [93, 143]}, "at_the_core": {"ang_from_the_core's_middle": 3.1, "side": "away from the extra half-plane (stretched)", "clean_site's_Voronoi_volume_percent_over_the_crystal's": 15.8, "clean_site's_neighbours": {"Ga": 4}, "electron's_potential_energy_at_the_clean_site_over_the_far_atoms'_eV": -0.42, "nearest_atoms": "4 Ga at 2.37–2.46 Å", "ang_off_its_site": 0.1, "host_atoms_that_moved_over_0.3_bonds": 0, "Lowdin_charge_e": -0.31, "moment_added_to_the_cell_muB": 0.0, "charge_correction_eV": 0.25, "atoms": ["Ga 0.00 0.00 0.00", "Ga -1.41 0.55 1.83", "Ga -1.39 0.60 -1.93", "Ga 2.36 0.61 0.33", "Ga -0.07 -2.46 0.09", "P -0.08 -0.07 -3.85", "P 3.53 -0.27 -1.59", "P -0.05 -0.08 3.91", "P -2.13 2.91 1.56", "P 1.05 -3.43 -1.80", "P 1.05 -3.42 2.05", "P -3.69 -0.28 1.83", "P -2.34 -3.44 0.03", "P 3.53 -0.26 2.25", "P -3.67 -0.27 -2.06"]}, "in_the_perfect_crystal": {"nearest_atoms": "4 Ga at 2.36–2.50 Å", "ang_off_its_site": 0.07, "host_atoms_that_moved_over_0.3_bonds": 0, "Lowdin_charge_e": -0.25, "moment_added_to_the_cell_muB": 1.0, "guest's_Hirshfeld_moment_muB": 0.23, "charge_correction_eV": 0.07, "atoms": ["Ga 0.00 0.00 0.00", "Ga 2.20 0.84 -0.11", "Ga -0.07 -2.36 -0.12", "Ga -1.20 0.85 1.85", "Ga -1.19 0.83 -2.04", "P 1.06 -3.14 1.84", "P -0.06 0.04 3.79", "P 3.32 0.04 1.85", "P 2.24 3.21 -0.05", "P 3.36 0.03 -2.00", "P -0.02 0.01 -3.91", "P -2.28 -3.18 -0.06", "P 1.09 -3.18 -2.01", "P -3.42 0.03 1.91", "P -1.17 3.21 1.91", "P -1.14 3.19 -1.97", "P -3.40 0.01 -1.97"]}}, "run_times": ["r²SCAN relaxation of the host alone in the dipole's cell, with a search for lower electronic states, in our DFT code (576 atoms): 45 s on one H100.", "a search of a defect's sites and shapes, with the learned potential PET-MAD, 2 runs (576 atoms): 183 to 438 s each on 16 vCPUs (AMD EPYC 9755, Intel Xeon).", "r²SCAN relaxation of the defect in the dipole's cell, with a search for lower electronic states, in our DFT code, 24 runs (576 atoms): 49 to 212 s each on one H100.", "relaxations with a learned potential, and not DFT, 9 runs (576 atoms): 6 to 16 s each on one shared H100.", "r²SCAN relaxation of the host after the guest has left, in the dipole's cell, with a search for lower electronic states, in our DFT code, 2 runs (576 atoms): 52 to 53 s each on one H100.", "HSE06 single point of the defect in the dipole's cell, with a search for lower electronic states, in our DFT code, 3 runs (576 atoms): 86 to 101 s each on one H100.", "HSE06 single point of the host alone in the dipole's cell, with a search for lower electronic states, in our DFT code (576 atoms): 85 s on one H100.", "r²SCAN relaxation of carriers that the clean core traps, in the dipole's cell, with a search for lower electronic states, in our DFT code, 6 runs (576 atoms): 64 to 160 s each on one H100.", "HSE06 single point of carriers that the clean core traps, in the dipole's cell, with a search for lower electronic states, in our DFT code, 2 runs (576 atoms): 90 to 91 s each on one H100.", "dielectric-dependent r²SCAN hybrid single point of the defect in the dipole's cell, with a search for lower electronic states, in our DFT code (576 atoms): 118 s on one H100.", "dielectric-dependent r²SCAN hybrid single point of the host alone in the dipole's cell, with a search for lower electronic states, in our DFT code (576 atoms): 116 s on one H100.", "r²SCAN relaxation of the host alone in the perfect supercell, with a search for lower electronic states, in our DFT code (576 atoms): 35 s on one H200.", "r²SCAN relaxation of the defect in the perfect supercell, with a search for lower electronic states, in our DFT code, 15 runs (576 atoms): 43 to 375 s each on one H100.", "HSE06 single point of the defect in the perfect supercell, with a search for lower electronic states, in our DFT code, 5 runs (576 atoms): 95 to 954 s each on one H100.", "HSE06 single point of the host alone in the perfect supercell, with a search for lower electronic states, in our DFT code (576 atoms): 79 s on one H200.", "dielectric-dependent r²SCAN hybrid single point of the defect in the perfect supercell, with a search for lower electronic states, in our DFT code (576 atoms): 128 s on one H100.", "dielectric-dependent r²SCAN hybrid single point of the host alone in the perfect supercell, with a search for lower electronic states, in our DFT code (576 atoms): 112 s on one H200."]}